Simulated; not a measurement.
{"formula": "Ti4TaRh5", "space_group": "P4/mmm", "property": "plasma frequency and Fermi velocity", "method": {"name": "r²SCAN", "program": "The DFT code and BoltzTraP2 26.3.1", "known_error": "In our tests on 28 metals, its plasma frequencies missed the measured ones by 13% in the median and were mostly too high, most of all in the magnets Fe and FeSn, at 1.7 and 2.6 times the measured."}, "notes": ["BoltzTraP2 interpolated the bands from 2304 irreducible k-points. The sums over the Fermi surface are at 300 K, without spin–orbit coupling. The plasma frequency is Drude's, unscreened. All electrons are taken to have one mean free path λ, which isn't calculated. Correlations that make electrons heavier are left out.", "These are the figures of the magnetic order that is given, and can change much with that order."], "caution": "The crystal's structure or ground state is in some doubt; see the notes after the results.", "structure": {"cell": {"a": 2.932, "c": 17.34}, "sites": [["Ti", "2g", 0, 0, 0.2044], ["Ti", "2g", 0, 0, 0.4009], ["Ta", "1a", 0, 0, 0], ["Rh", "1d", 0.5, 0.5, 0.5], ["Rh", "2h", 0.5, 0.5, 0.1122], ["Rh", "2h", 0.5, 0.5, 0.2976]], "relaxed_in": "r²SCAN", "starting_structure": "a calculated one from the Alexandria database"}, "values": {"plasma_frequency_eV": 4.01, "rms_fermi_velocity_1e5_m_per_s": 3.66, "resistivity_times_mean_free_path_1e-16_ohm_m2": 13.3, "lowest_plasma_frequency_eV": 2.93, "highest_plasma_frequency_eV": 4.46, "resistivity_times_mean_free_path_along_best_axis_1e-16_ohm_m2": 11.1, "resistivity_times_mean_free_path_along_worst_axis_1e-16_ohm_m2": 22.1}, "ground_state": {"method": "r²SCAN", "program": "dft", "energy_above_hull_meV_per_atom": 36, "magnetic_order": "antiferromagnetic", "kind_of_order_is_decided_in_this_method": false}, "notes_on_the_results": {"notes": ["The plasma frequency is 4.46 eV in the ab plane and 2.93 along c, with a root mean square of 4.01. On their own k-mesh, these sums have 0.69 states per eV and atom at the Fermi level.", "The resistivity times λ is 11.1 × 10⁻¹⁶ Ω m² in the ab plane and 22.1 along c, with a harmonic mean of 13.3.", "The remaining notes are on the crystal's structure and ground state.", "The magnetic order is undecided, since the lowest states are too close to rank with confidence. DFT often gives a metal weak moments that the real one lacks, so this one's may not be real."]}, "run_times": {"this_property": ["r²SCAN single point with band energies, 14 runs (10 atoms, 576 k-points, spin-polarised): from 20 s (bands at 63 k-points) to 57 s (bands at 461 k-points) on 16 vCPUs (AMD EPYC), summing to 11 min.", "BoltzTraP2, band interpolation and Boltzmann transport, 5 runs (10 atoms): from 8 s (28 bands, 63 irreducible k-points) to 52 s (28 bands, 2,304 irreducible k-points) on 4 vCPUs (AMD EPYC), summing to 1.8 min.", "Together these used 3.0 vCPU-hours."]}}